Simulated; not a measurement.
{"formula": "Ni12CuZn3", "space_group": "P4/mmm", "property": "relaxed structure and formation energy", "method": {"name": "r²SCAN", "program": "dft", "known_error": "On magnetic metals in our tests, it missed measured formation enthalpies by 0.08 eV per atom and volumes by 2% on average. Its competing phases and elements may have used any of our builds. Put on one zero, their energies agreed within 0.13 meV per atom in nine of ten, but about one magnetic run in fifty ended in another state."}, "notes": ["A learned potential took the relaxation's first steps, and DFT finished it. No distortion of lower symmetry was looked for, except any that an order of spins or orbitals brings, so the crystal may be unstable against one.", "The hull is built from a list of measured and predicted phases of these elements, in the same method. Most of those were relaxed by a learned potential and then loosely by DFT, which in a few left the potential's cell as it was.", "In our tests the cohesive energies of 22 transition metals missed by 0.4 eV per atom on average, and a compound carries its elements' errors in proportion.", "The states at the Fermi level are averaged over about 0.1 eV.", "A label such as Ni1 counts that element's sites, in the structure's order.", "The formation energy is relative to ferromagnetic fcc Ni, fcc Cu and hcp Zn.", "Our list of phases has no other structure of this formula, so none was compared.", "r²SCAN can give a metal moments that are too large, or that the real one lacks, and can choose the wrong order."], "structure": {"cell": {"a": 3.525, "c": 14.076}, "sites": [["Ni", "1a", 0, 0, 0], ["Ni", "1b", 0, 0, 0.5], ["Ni", "2g", 0, 0, 0.2486], ["Ni", "4i", 0, 0.5, 0.1229], ["Ni", "4i", 0, 0.5, 0.3742], ["Cu", "1c", 0.5, 0.5, 0], ["Zn", "1d", 0.5, 0.5, 0.5], ["Zn", "2h", 0.5, 0.5, 0.2487]], "relaxed_in": "r²SCAN", "before_relaxation": {"source": "a calculated one from the Alexandria database", "space_group": "P4/mmm", "cell": {"a": 3.568, "c": 14.27}, "sites": [["Ni", "1a", 0, 0, 0], ["Ni", "1b", 0, 0, 0.5], ["Ni", "2g", 0, 0, 0.2483], ["Ni", "4i", 0, 0.5, 0.1229], ["Ni", "4i", 0, 0.5, 0.3742], ["Cu", "1c", 0.5, 0.5, 0], ["Zn", "1d", 0.5, 0.5, 0.5], ["Zn", "2h", 0.5, 0.5, 0.2488]]}}, "values": {"formation_energy_eV_per_atom": -0.064, "energy_above_hull_meV_per_atom": 31, "cohesive_energy_eV_per_atom": 4.07, "band_gap_eV": 0.0, "states_at_fermi_level_per_eV_per_atom": 0.71, "unenhanced_sommerfeld_coefficient_mJ_per_K2_per_mol_of_atoms": 1.66, "density_g_per_cm3": 9.15, "volume_Å3_per_atom": 10.93, "magnetic_order": "ferromagnetic", "kind_of_order_is_decided_in_this_method": true, "net_moment_μB_per_formula_unit": 6.02, "dimensions_of_bonding": 3, "is_polar": false, "nearest_neighbours_Å": {"Ni–Cu": 2.47, "Ni–Ni": 2.47, "Ni–Zn": 2.49}, "neighbours": {"Ni1": "8 Ni at 2.47 Å and 4 Cu at 2.49 Å [cuboctahedron]", "Ni2, Ni3 and Ni5": "4 Zn at 2.49 to 2.50 Å and 8 Ni at 2.49 to 2.50 Å [cuboctahedron]", "Ni4": "8 Ni (2 at 2.47, 4 at 2.49 and 2 at 2.50 Å), 2 Cu at 2.47 Å and 2 Zn at 2.50 Å [cuboctahedron]", "Cu": "12 Ni (8 at 2.47 and 4 at 2.49 Å) [cuboctahedron]", "Zn1 and Zn2": "12 Ni at 2.49 to 2.50 Å [cuboctahedron]"}, "shortest_distances_of_other_pairs_Å": {"Cu–Zn": 3.5, "Cu–Cu": 3.52, "Zn–Zn": 3.52}, "lowest_mixture_of_other_formulas": [{"formula": "Ni", "share_of_atoms": 0.562}, {"formula": "NiZn", "space_group": "P4/mmm", "share_of_atoms": 0.375, "formation_energy_eV_per_atom": -0.254, "structure_is_from": "the Materials Project"}, {"formula": "Cu", "share_of_atoms": 0.062}], "energy_above_that_mixture_meV_per_atom": 31}, "notes_on_the_results": {"notes": ["The relaxed crystal is itself among the listed phases, one from Alexandria."]}, "run_times": {"relaxation_and_ground_state": ["The learned potential PET-OMat, first guess at the structure, which DFT may not use (16 atoms): 11 s on 4 vCPUs (AMD EPYC).", "r²SCAN single point, 16 runs (16 atoms): from 17 s (196 k-points, light settings) to 71 s (200 k-points, spin-polarised, light settings) on 4 vCPUs (Intel Xeon), summing to 13 min.", "r²SCAN single point, 10 runs (spin-polarised): from 31 s (16 atoms, 196 k-points, light settings) to 2.1 min (32 atoms, 100 k-points, light settings) on 16 vCPUs (Intel Xeon), summing to 14 min.", "r²SCAN relaxation, 2 runs (16 atoms, 256 k-points, spin-polarised): 35 s (4 steps) and 40 s (5 steps) on 16 vCPUs (Intel Xeon).", "r²SCAN single point, 9 runs (spin-polarised, light settings): from 5.1 min (16 atoms, 196 k-points) to 24 min (32 atoms, 100 k-points) on 16 vCPUs (Intel Xeon), summing to 2.4 h.", "r²SCAN single point, 2 runs (16 atoms, 196 k-points, spin-polarised, light settings): 3.1 to 3.4 min each on 4 vCPUs (Intel Xeon).", "r²SCAN single point with band energies (16 atoms, 1,176 k-points, bands at 141 k-points, spin-polarised): 1.9 min on 16 vCPUs (Intel Xeon).", "Together these used 45 vCPU-hours."]}}